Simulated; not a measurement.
{"material": "amorphous Si₅₁La₃₀Zr₁₉ oxynitride with 35% N", "nominal_atomic_percent": {"La": 11.65, "N": 21.4, "O": 39.75, "Si": 19.81, "Zr": 7.38}, "how_its_cells_were_made": "The learned potential PET-MAD-S 1.6 cooled 6 melts of about 102 atoms (starting temperature 3800 to 4300 K) at 83 to 95 K/ps, with its pressure corrected to DFT's, to 45% of their starting temperature, and then to 300 K in a few ps. VASP, in r²SCAN+rVV10 without spin, then relaxed each glass's atoms and volume at 0 K. Springs kept the hot anions from pairing. So fast a quench leaves more disorder than a real glass has, and the composition may really crystallise or unmix.", "cell": "Number 4 of 6. One cell's values scatter about the glass's.", "atoms_in_the_cell": {"La": 12, "N": 22, "O": 41, "Si": 21, "Zr": 7}, "structure": {"method": "A learned potential's quench, last relaxed in r²SCAN+rVV10 by our DFT code.", "cubic_cell_side_angstrom": 11.371, "positions_angstrom": {"La": [[4.94, 8.43, 9.28], [2.97, 10.84, 1.64], [0.28, 2.95, 4.28], [2.39, 3.39, 10.13], [4.29, 4.07, 2.21], [3.51, 4.71, 6.0], [8.9, 2.41, 8.44], [9.71, 5.99, 2.04], [5.37, 1.14, 4.49], [2.41, 1.13, 7.03], [8.0, 2.21, 1.5], [10.15, 8.1, 5.9]], "N": [[9.09, 9.93, 4.83], [6.6, 6.64, 9.19], [11.16, 4.9, 0.3], [0.38, 6.74, 8.12], [6.14, 2.25, 11.23], [3.14, 10.54, 8.73], [4.45, 2.52, 6.35], [6.64, 10.9, 5.91], [10.03, 3.28, 6.4], [4.63, 7.32, 4.9], [5.69, 3.94, 8.77], [8.07, 4.57, 7.67], [6.16, 3.11, 3.4], [4.1, 1.76, 8.9], [0.99, 7.13, 1.44], [6.47, 9.45, 3.55], [5.16, 7.09, 0.11], [10.26, 0.27, 9.59], [5.56, 0.29, 1.96], [2.03, 6.25, 10.44], [3.19, 7.3, 8.01], [2.54, 4.28, 3.84]], "O": [[9.76, 1.93, 3.29], [5.17, 8.61, 6.97], [2.1, 10.04, 5.97], [5.73, 10.83, 8.67], [7.92, 7.1, 0.2], [4.57, 11.33, 10.93], [11.11, 10.77, 2.08], [2.85, 9.13, 11.01], [2.16, 4.81, 8.2], [8.15, 11.29, 2.37], [3.96, 8.85, 2.04], [6.75, 4.8, 11.2], [11.26, 5.01, 3.4], [3.01, 0.33, 4.1], [1.63, 9.56, 3.41], [8.25, 10.93, 8.16], [9.15, 3.03, 10.87], [10.91, 7.64, 3.77], [1.38, 11.2, 10.84], [1.94, 6.8, 5.35], [5.91, 5.93, 6.74], [6.67, 1.6, 7.68], [0.25, 2.23, 11.13], [8.65, 9.55, 10.47], [3.5, 6.33, 2.39], [10.95, 3.81, 9.16], [7.95, 4.79, 4.9], [1.2, 1.56, 8.9], [3.61, 1.84, 1.07], [8.32, 4.31, 2.4], [0.89, 9.16, 9.21], [9.46, 8.53, 1.52], [4.24, 4.19, 11.11], [6.33, 5.85, 3.05], [0.43, 0.3, 4.71], [6.93, 9.41, 0.94], [10.02, 5.81, 6.18], [1.41, 3.33, 6.34], [7.36, 8.07, 5.7], [9.95, 8.92, 8.42], [10.85, 7.42, 10.58]], "Si": [[1.99, 6.39, 8.72], [0.57, 6.36, 11.32], [4.36, 0.17, 9.31], [6.66, 5.32, 8.14], [7.41, 9.67, 4.99], [5.7, 3.72, 10.52], [11.16, 7.98, 9.09], [6.8, 11.31, 7.5], [7.13, 4.48, 3.53], [10.65, 3.59, 10.79], [5.87, 7.44, 6.07], [2.07, 10.01, 9.88], [1.75, 10.73, 4.53], [8.9, 4.58, 6.21], [0.32, 0.89, 10.1], [6.74, 10.45, 2.2], [5.23, 2.52, 7.86], [8.29, 8.69, 0.42], [6.59, 6.4, 10.86], [5.07, 1.19, 0.59], [9.35, 10.31, 9.21]], "Zr": [[0.08, 4.59, 7.34], [5.28, 7.67, 3.02], [3.26, 7.33, 0.64], [1.62, 6.05, 3.47], [9.91, 11.36, 3.54], [0.01, 8.79, 2.27], [3.14, 8.22, 6.24]]}}, "density": {"method": "The volume that VASP's r²SCAN+rVV10 gave after the learned potential's quench.", "known_error": "It was 4% from the measured density (root mean square) in 45 oxide glasses and dense films.", "g_per_cm3": 4.36}, "thermal_conductivity": {"method": "Calculated by the harmonic theory of Allen and Feldman, in r²SCAN+rVV10 without spin, by our plane-wave PAW DFT code. That relaxed the cell's atoms again at its volume, to 0.003 eV/Å, and found its force constants by perturbation theory, at 500 eV and Γ. They were interpolated to 4×4×4 wavevectors, with the long-ranged forces of the Born charges. A mode's diffusivity sums its couplings to the others by the heat flux, and we gave that sum's delta function a Gaussian's standard deviation of 1.3 meV, which is four spacings of the lower half of the modes. The modes have Bose–Einstein statistics, and the structure is frozen at every temperature. Anharmonicity, the long free paths of sound waves, any electrons' heat and a film's interfaces are left out.", "known_error": "It usually reads low, and it failed its check on films. For about 55 bulk oxide glasses at room temperature, it gave a median 0.8 of the measured value, and 0.65 to 1.1 for eight in ten. About a quarter of those were measured as diffusivities, which we multiplied by our own heat capacities. For 19 oxide and nitride films the median was 0.8 too, but that range was 0.5 to 1.6, and it predicted the changes between one laboratory's films no better than assuming none. In–Zn and In–Ga–Zn oxides read 0.45 to 0.75, and no oxide of Hf or Zr could be checked. Other temperatures are nearly unchecked, and the cold values can be much lower still, as Si₃N₄'s was at 100 K.", "at_300_k_w_per_m_k": 0.737, "along_x_y_and_z_at_300_k_w_per_m_k": [0.681, 0.791, 0.738], "by_temperature_w_per_m_k": {"100 K": 0.368, "150 K": 0.509, "200 K": 0.61, "250 K": 0.683, "300 K": 0.737, "400 K": 0.807, "500 K": 0.848, "600 K": 0.874}}, "dielectric_response": {"method": "Perturbation theory in r²SCAN+rVV10 by our DFT code, on a shifted 2×2×2 mesh, with the ions' part from the harmonic modes at Γ. One soft mode can dominate that part in a cell.", "known_error": "These weren't themselves checked against measurements. In 356 oxide cells both constants were a median 2% above those of a method in VASP, whose static constant erred by about 25% against measured oxides. That one was 1.6 to 1.8 times too high for five of nine films with much La or Zr, and only 0.4 to 0.6 of the four highest measured constants, those of Nb₂O₅, SrTa₂O₆, LaLuO₃ and a bismuth borate.", "electronic_dielectric_constant": 3.9, "static_dielectric_constant": 14.0, "mean_born_charges_e": {"La": 4.01, "N": -2.61, "O": -2.22, "Si": 3.29, "Zr": 4.46}}, "run_times": ["r²SCAN+rVV10 relaxation, perturbation theory with a field and Allen–Feldman sums in our DFT code (103 atoms): 560 s on 16 vCPUs (AMD EPYC)."]}